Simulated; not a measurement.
{"formula": "HfTa3Fe8", "space_group": "R3m", "property": "magnetic ground state among collinear orders", "method": {"name": "r²SCAN", "program": "dft", "known_error": "On metals of V to Ni other than oxides and halides in our tests, it told rightly whether a magnet has a net moment or is an antiferromagnet in 82 of 96, made strong magnets' net moments 14% too large on average, and gave moments to 13 of 22 that have no magnetic order. Its competing phases and elements may have used any of our builds. Put on one zero, their energies agreed within 0.13 meV per atom in nine of ten, but about one magnetic run in fifty ended in another state."}, "notes": ["The moments are spins alone, and a site's is that within a sphere whose radius is about 0.4 of its atom's shortest bond.", "A label such as Ta1 counts that element's sites, in the structure's order.", "The values with spin–orbit coupling rest on a further run, with no atom moved and the spins started along c. All the others leave it out.", "The polarisation is averaged over about 0.1 eV.", "Moments that are too large can reverse the polarisation's sign, as they do in iron.", "r²SCAN puts the magnetic metals Cr, Fe and Co too low in energy beside many of their compounds, so one that has been made can seem unstable, most of all where that element is among its competing phases.", "In our tests r²SCAN made most magnetic metals' net moments too large, a few by over half. A weak moment can be several times too large, and even a large one may not be real."], "caution": "Some of these results are doubtful; see the notes after them.", "structure": {"cell": {"a": 4.875, "c": 23.903}, "sites": [["Hf", "3a", 0, 0, 0], ["Ta", "3a", 0, 0, 0.1265], ["Ta", "3a", 0, 0, 0.4988], ["Ta", "3a", 0, 0, 0.6226], ["Fe", "3a", 0, 0, 0.3118], ["Fe", "3a", 0, 0, 0.8123], ["Fe", "9b", 0.1668, 0.8332, 0.3959], ["Fe", "9b", 0.1667, 0.8333, 0.895]], "relaxed_in": "r²SCAN", "starting_structure": "a guess, made by putting other elements into another crystal's structure, and relaxing or resizing it with learned potentials"}, "values": {"magnetic_order": "ferrimagnetic", "kind_of_order_is_decided_in_this_method": true, "net_moment_μB_per_formula_unit": 15.85, "magnetisation_T": 1.13, "site_moments_μB": {"Hf": -0.42, "Ta1": -0.33, "Ta2": -0.25, "Ta3": -0.54, "Fe1": 2.36, "Fe2": 2.42, "Fe3": 2.4, "Fe4": 2.39}, "spin_polarisation_at_fermi_level_percent": 33, "with_spin_orbit": {"sizes_of_spin_moments_μB": {"Hf": 0.41, "Ta": {"from": 0.26, "to": 0.52}, "Fe": 2.38}, "net_spin_moment_μB_per_formula_unit": 15.76}, "without_it_on_the_same_k_points": {"sizes_of_spin_moments_μB": {"Hf": 0.41, "Ta": {"from": 0.26, "to": 0.54}, "Fe": 2.38}, "net_spin_moment_μB_per_formula_unit": 15.77}, "list_of_orders": [{"order": "parallel spins on Fe1, Fe2, Fe3 and Fe4 with Ta3 opposed", "energy_meV_per_magnetic_atom": 0}, {"order": "spins opposed in all of the Fe2–Fe4 pairs at 2.43 Å, none of the Fe2–Fe3 pairs at 2.43 Å, none of the Fe1–Fe4 pairs at 2.44 Å and none of the Fe1–Fe3 pairs at 2.45 Å", "energy_meV_per_magnetic_atom": 21}, {"order": "spins opposed in none of the Fe2–Fe4 pairs at 2.43 Å, all of the Fe2–Fe3 pairs at 2.43 Å, none of the Fe1–Fe4 pairs at 2.44 Å and none of the Fe1–Fe3 pairs at 2.45 Å", "energy_meV_per_magnetic_atom": 24}]}, "ground_state": {"method": "r²SCAN", "program": "dft", "energy_above_hull_meV_per_atom": 10}, "notes_on_the_results": {"notes": ["By their coarse meshes of k-points, the list's energies can be several meV off.", "This is the lowest state found from 26 collinear starts. The list's distances and energies, per Fe, are from rougher runs with fewer k-points, on the structure relaxed from parallel spins. With the two compared states relaxed and with the full k-points, the best other state whose large spins aren't parallel lies 18.6 meV per Fe higher. The best other state turns over less often than the simplest orders do, as with two layers up and two down, or unevenly, as with one spin in four. Against parallel spins, the lowest of the simplest lies at +59 meV per Fe with the full k-points. The list leaves out further states, from +40 up."]}}